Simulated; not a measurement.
{"material": "CuZn(110) on LaPO₄(001) (monazite structure)", "family": "metal films on oxides and halides", "design": {"metal": "CuZn(110)", "substrate": "LaPO4(001)"}, "interface": "CuZn(110) on LaPO₄(001) (monazite structure)", "metal_structure": "caesium chloride", "model": "A clean film on a clean face, at 0 K. It is strained to a common cell with at least six of its atoms to a layer, and never to a smaller one or a multiple of that, even where the two lattices match, so it usually meets the face at many different sites. The work of adhesion is the work to part them, or twice the metal's surface energy if that is less. The contact angle follows from it by the Young–Dupré equation.", "method": "r²SCAN+rVV10 with PAW at 450 eV, in the DFT code. The learned potential PET-MAD searched for the face's reconstruction and the film's placing, and DFT relaxed the lowest that it found, with the ceramic's lower half held and the film's outer layers rigid. There is no dipole correction. Each material's crystal and surface energy, and an insulator's band edges, were calculated once beforehand, and aren't among this design's timed runs.", "check_against_measurements": {"summary": "The work of adhesion was compared with published wetting, mostly read at second hand (Harding 1970, Ogino 1973, Li 1992, Gladkikh 2015, and others). Nearly all is of liquid drops, whose works were divided by 0.78, the median ratio of the liquids' measured tensions to the calculated surface energies. On 46 pairs, changes were 0.73 J/m² off, against 0.84 for predicting none, but changes of substrate alone were no better than predicting none, and Fe, Co and Ni on silica came out about 1 J/m² too low. So the least change is supported only for a change of metal. A single contact angle, fitted to all pairs, does better, at 0.60. Pairs that reacted in the laboratory were left out, though some are allowed here, such as Ti on MgO. The angle was not scored, and the height and the barrier are unchecked. Three pairs that were found later, on Y₂O₃ and BaTiO₃, were missed by 0.4 to 0.6 J/m², and leave those figures nearly as they are. Only 16 of the listed crystals were compared, so the rest are unchecked, as are films of Sb, Bi and compounds.", "properties": {"work of adhesion": {"bar": "missed, with an error in a change of 0.73 J/m² where at most 0.45 was allowed, and 73% of signs right where 80% were needed", "least_change_taken_as_resolved": "0.8 J/m²"}}, "failed": {"a work of adhesion's change between two substrates": "an error in a change of 0.68 J/m², against a bar of 0.45 and 0.60 for predicting no change"}}, "warnings": ["The film is perfectly ordered, and none of its elements is let gather at a face. Its contact angle is only formal."], "work_of_adhesion_J_per_m2": 0.62, "work_to_part_J_per_m2": 0.62, "work_to_part_before_sides_relax_J_per_m2": 0.8, "work_to_part_by_PET_MAD_J_per_m2": 0.38, "given_back_as_sides_relax_J_per_m2": {"film": 0.07, "ceramic": 0.11}, "contact_angle_degrees": 128, "metal_surface_energy_J_per_m2": 1.61, "ceramic_surface_energy_mean_of_both_faces_J_per_m2": 0.88, "first_layer_above_highest_ceramic_atom_angstrom": 2.03, "first_layer_to_nearest_ceramic_atom": {"Cu–O": {"least_angstrom": 2.05, "mean_angstrom": 3.03, "film_atoms": 8, "film_atoms_near_the_least": 1, "near_means_within_angstrom": 0.35}, "Cu–P": {"least_angstrom": 3.21, "mean_angstrom": 3.96, "film_atoms": 8, "film_atoms_near_the_least": 1, "near_means_within_angstrom": 0.35}, "Cu–La": {"least_angstrom": 3.6, "mean_angstrom": 3.98, "film_atoms": 8, "film_atoms_near_the_least": 4, "near_means_within_angstrom": 0.35}, "Zn–O": {"least_angstrom": 2.02, "mean_angstrom": 2.9, "film_atoms": 8, "film_atoms_near_the_least": 2, "near_means_within_angstrom": 0.35}, "Zn–P": {"least_angstrom": 3.15, "mean_angstrom": 3.82, "film_atoms": 8, "film_atoms_near_the_least": 2, "near_means_within_angstrom": 0.35}, "Zn–La": {"least_angstrom": 3.55, "mean_angstrom": 3.88, "film_atoms": 8, "film_atoms_near_the_least": 4, "near_means_within_angstrom": 0.35}}, "in_the_top_angstrom_of_a_cell_of_the_bare_face": "3 O and 1 P", "area_angstrom2": 91.8, "film_principal_strains": [0.0307, -0.0684], "angle_as_laid_between_film_shortest_in_plane_bond_and_face_shortest_repeat_degrees": 19.9, "k_mesh": [3, 3, 1], "electron_barrier_with_HSE06_edges_eV": 3.19, "ceramic_HSE06_gap_on_its_mesh_eV": 7.56, "barrier_range_over_the_middle_atoms_eV": 0.27, "barrier_definition": "The bulk's HSE06 conduction edge, lined up on the electrostatic potential at the slab's middle atoms, less the slab's r²SCAN+rVV10 Fermi level. The range is the span of those atoms' line-ups. That span is between single sites of a thin, relaxed slab, and isn't the mean's error. In 173 test designs the innermost atoms alone moved the mean by at most about 0.25 eV.", "bulk_HSE06_and_r2SCAN_edges_seconds_on_16_CPUs": 391, "crystals": ["LaPO₄ is indexed in P21/c, with a = 6.492 Å, b = 7.067 Å, c = 8.277 Å, β = 126.6°, as DFT relaxed it. It started from the Crystallography Open Database's entry 9001647, which PET-MAD relaxed first.", "CuZn is indexed in Pm-3m, with a = 2.906 Å, as DFT relaxed it. It started from the Crystallography Open Database's entry 9008814, which PET-MAD relaxed first."], "structure_relaxed_by_PET_MAD": {"cell_angstrom": [[6.492, 7.067, 0.0], [-6.492, 7.067, 0.0], [0.0, 0.0, 32.223]], "elements": ["O", "O", "O", "O", "O", "O", "P", "P", "La", "La", "O", "O", "O", "O", "La", "La", "P", "P", "O", "O", "O", "O", "O", "O", "O", "O", "O", "O", "O", "O", "P", "P", "La", "La", "O", "O", "O", "O", "La", "La", "P", "P", "O", "O", "O", "O", "O", "O", "O", "O", "O", "O", "O", "O", "P", "P", "La", "La", "O", "O", "O", "O", "La", "La", "P", "P", "O", "O", "O", "O", "O", "O", "O", "O", "O", "O", "O", "O", "P", "P", "La", "La", "O", "O", "O", "O", "La", "La", "P", "P", "O", "O", "O", "O", "O", "O", "Zn", "Zn", "Zn", "Zn", "Zn", "Zn", "Zn", "Zn", "Cu", "Cu", "Cu", "Cu", "Cu", "Cu", "Cu", "Cu", "Zn", "Zn", "Zn", "Zn", "Zn", "Zn", "Zn", "Zn", "Cu", "Cu", "Cu", "Cu", "Cu", "Cu", "Cu", "Cu", "Zn", "Zn", "Zn", "Zn", "Zn", "Zn", "Zn", "Zn", "Cu", "Cu", "Cu", "Cu", "Cu", "Cu", "Cu", "Cu", "Zn", "Zn", "Zn", "Zn", "Zn", "Zn", "Zn", "Zn", "Cu", "Cu", "Cu", "Cu", "Cu", "Cu", "Cu", "Cu"], "positions_angstrom": [[3.746, 4.569, 5.5], [-2.747, 4.569, 5.5], [1.658, 5.979, 6.173], [-4.834, 5.979, 6.173], [-2.872, 8.528, 6.116], [3.62, 8.528, 6.116], [2.609, 4.799, 6.497], [-3.884, 4.799, 6.497], [-0.722, 11.84, 6.806], [-0.722, 4.774, 6.806], [-0.865, 7.161, 6.893], [5.627, 7.161, 6.893], [1.604, 3.61, 6.661], [1.604, 10.677, 6.661], [-5.006, 8.244, 7.192], [1.486, 8.244, 7.192], [-1.877, 8.285, 7.222], [4.615, 8.285, 7.222], [3.401, 5.051, 7.824], [-3.092, 5.051, 7.824], [-0.953, 9.498, 7.559], [-0.953, 2.432, 7.559], [-2.699, 7.98, 8.509], [3.793, 7.98, 8.509], [1.144, 6.437, 8.881], [-5.349, 6.437, 8.881], [-0.707, 11.866, 9.354], [-0.707, 4.799, 9.354], [1.174, 2.118, 9.42], [1.174, 9.185, 9.42], [0.167, 5.946, 9.961], [0.167, 13.013, 9.961], [3.365, 5.952, 10.063], [-3.127, 5.952, 10.063], [3.105, 3.492, 10.309], [3.105, 10.559, 10.309], [5.66, 7.02, 10.408], [-0.832, 7.02, 10.408], [-1.141, 9.469, 10.437], [-1.141, 2.402, 10.437], [2.076, 2.398, 10.63], [2.076, 9.465, 10.63], [1.07, 5.467, 11.097], [1.07, 12.534, 11.097], [-3.589, 8.242, 11.101], [2.903, 8.242, 11.101], [1.098, 2.762, 11.758], [1.098, 9.829, 11.758], [-1.358, 11.381, 12.105], [-1.363, 4.314, 12.101], [3.3, 5.88, 12.766], [-3.199, 5.876, 12.767], [-1.338, 8.639, 12.764], [-1.342, 1.575, 12.773], [4.16, 4.677, 13.24], [-2.337, 4.674, 13.238], [0.878, 4.658, 13.393], [0.877, 11.732, 13.396], [-5.932, 7.127, 13.524], [0.563, 7.122, 13.528], [3.145, 3.571, 13.583], [3.142, 10.636, 13.585], [-3.65, 8.176, 13.757], [2.849, 8.179, 13.768], [-0.447, 8.212, 13.927], [-0.449, 1.146, 13.936], [-1.422, 12.067, 14.432], [-1.427, 4.994, 14.43], [0.399, 2.314, 14.521], [0.408, 9.379, 14.511], [-1.44, 7.747, 15.004], [5.053, 7.737, 15.012], [2.506, 6.151, 15.416], [-3.997, 6.155, 15.428], [0.696, 4.678, 16.34], [0.694, 11.759, 16.379], [-3.794, 9.066, 16.034], [2.712, 9.067, 16.068], [1.604, 5.901, 16.637], [-4.871, 5.908, 16.681], [4.831, 5.926, 16.729], [-1.699, 5.923, 16.704], [-1.877, 10.54, 16.906], [-1.894, 3.483, 16.99], [0.614, 7.048, 16.905], [-5.87, 7.06, 16.937], [0.374, 2.364, 17.152], [0.379, 9.421, 17.115], [-2.86, 9.391, 17.21], [3.621, 9.384, 17.272], [2.558, 5.687, 17.814], [-3.914, 5.696, 17.843], [-1.955, 8.219, 17.624], [4.56, 8.22, 17.646], [-3.882, 9.773, 18.306], [2.585, 9.717, 18.367], [-4.29, 12.788, 19.863], [-0.975, 16.269, 20.413], [3.124, 17.112, 20.229], [-0.193, 13.634, 20.253], [3.965, 14.468, 20.397], [0.562, 11.074, 20.42], [-1.772, 18.909, 20.317], [-5.063, 15.347, 20.456], [-0.16, 20.65, 20.431], [-3.466, 17.186, 20.359], [0.601, 18.091, 20.519], [-2.604, 14.407, 20.601], [1.401, 15.385, 20.564], [-1.83, 11.92, 20.452], [2.245, 12.807, 20.185], [-0.906, 9.211, 20.476], [0.331, 19.436, 22.596], [-2.936, 15.931, 22.514], [1.167, 16.796, 22.6], [-2.092, 13.192, 22.645], [1.991, 14.064, 22.53], [-1.325, 10.598, 22.559], [-3.749, 18.568, 22.404], [-0.469, 22.06, 22.569], [-4.496, 14.093, 22.55], [-1.298, 17.669, 22.563], [2.687, 18.638, 22.117], [-0.48, 14.987, 22.553], [3.552, 15.896, 22.445], [0.305, 12.368, 22.589], [-2.069, 20.269, 22.592], [-5.362, 16.791, 22.55], [-3.966, 12.849, 24.668], [-0.72, 16.383, 24.668], [3.338, 17.266, 24.668], [0.092, 13.733, 24.668], [4.149, 14.616, 24.668], [0.903, 11.083, 24.668], [-1.531, 19.033, 24.668], [-4.778, 15.499, 24.668], [0.092, 20.8, 24.668], [-3.154, 17.266, 24.668], [0.903, 18.15, 24.668], [-2.343, 14.616, 24.668], [1.715, 15.5, 24.668], [-1.531, 11.966, 24.668], [2.526, 12.849, 24.668], [-0.72, 9.316, 24.668], [0.498, 19.475, 26.723], [-2.749, 15.941, 26.723], [1.309, 16.824, 26.723], [-1.937, 13.291, 26.723], [2.121, 14.174, 26.723], [-1.126, 10.641, 26.723], [-3.56, 18.591, 26.723], [-0.314, 22.125, 26.723], [-4.372, 14.174, 26.723], [-1.126, 17.708, 26.723], [2.932, 18.591, 26.723], [-0.314, 15.058, 26.723], [3.744, 15.941, 26.723], [0.498, 12.408, 26.723], [-1.937, 20.358, 26.723], [-5.183, 16.825, 26.723]]}, "structure_relaxed_by_DFT": {"cell_angstrom": [[6.492, 7.067, 0.0], [-6.492, 7.067, 0.0], [0.0, 0.0, 32.223]], "elements": ["O", "O", "O", "O", "O", "O", "P", "P", "La", "La", "O", "O", "O", "O", "La", "La", "P", "P", "O", "O", "O", "O", "O", "O", "O", "O", "O", "O", "O", "O", "P", "P", "La", "La", "O", "O", "O", "O", "La", "La", "P", "P", "O", "O", "O", "O", "O", "O", "O", "O", "O", "O", "O", "O", "P", "P", "La", "La", "O", "O", "O", "O", "La", "La", "P", "P", "O", "O", "O", "O", "O", "O", "O", "O", "O", "O", "O", "O", "P", "P", "La", "La", "O", "O", "O", "O", "La", "La", "P", "P", "O", "O", "O", "O", "O", "O", "Zn", "Zn", "Zn", "Zn", "Zn", "Zn", "Zn", "Zn", "Cu", "Cu", "Cu", "Cu", "Cu", "Cu", "Cu", "Cu", "Zn", "Zn", "Zn", "Zn", "Zn", "Zn", "Zn", "Zn", "Cu", "Cu", "Cu", "Cu", "Cu", "Cu", "Cu", "Cu", "Zn", "Zn", "Zn", "Zn", "Zn", "Zn", "Zn", "Zn", "Cu", "Cu", "Cu", "Cu", "Cu", "Cu", "Cu", "Cu", "Zn", "Zn", "Zn", "Zn", "Zn", "Zn", "Zn", "Zn", "Cu", "Cu", "Cu", "Cu", "Cu", "Cu", "Cu", "Cu"], "positions_angstrom": [[3.746, 4.569, 5.5], [-2.747, 4.569, 5.5], [1.658, 5.979, 6.173], [-4.834, 5.979, 6.173], [-2.872, 8.528, 6.116], [3.62, 8.528, 6.116], [2.609, 4.799, 6.497], [-3.884, 4.799, 6.497], [-0.722, 11.84, 6.806], [-0.722, 4.774, 6.806], [-0.865, 7.161, 6.893], [5.627, 7.161, 6.893], [1.604, 3.61, 6.661], [1.604, 10.677, 6.661], [-5.006, 8.244, 7.192], [1.486, 8.244, 7.192], [-1.877, 8.285, 7.222], [4.615, 8.285, 7.222], [3.401, 5.051, 7.824], [-3.092, 5.051, 7.824], [-0.953, 9.498, 7.559], [-0.953, 2.432, 7.559], [-2.699, 7.98, 8.509], [3.793, 7.98, 8.509], [1.144, 6.437, 8.881], [-5.349, 6.437, 8.881], [-0.707, 11.866, 9.354], [-0.707, 4.799, 9.354], [1.174, 2.118, 9.42], [1.174, 9.185, 9.42], [0.167, 5.946, 9.961], [0.167, 13.013, 9.961], [3.365, 5.952, 10.063], [-3.127, 5.952, 10.063], [3.105, 3.492, 10.309], [3.105, 10.559, 10.309], [5.66, 7.02, 10.408], [-0.832, 7.02, 10.408], [-1.141, 9.469, 10.437], [-1.141, 2.402, 10.437], [2.076, 2.398, 10.63], [2.076, 9.465, 10.63], [1.07, 5.467, 11.097], [1.07, 12.534, 11.097], [-3.589, 8.242, 11.101], [2.903, 8.242, 11.101], [1.098, 2.762, 11.758], [1.098, 9.829, 11.758], [-1.362, 11.392, 12.074], [-1.357, 4.318, 12.077], [3.299, 5.893, 12.74], [-3.187, 5.888, 12.733], [-1.342, 8.653, 12.73], [-1.354, 1.587, 12.733], [4.157, 4.688, 13.212], [-2.334, 4.682, 13.212], [0.869, 4.663, 13.397], [0.868, 11.734, 13.4], [-5.944, 7.13, 13.482], [0.557, 7.125, 13.493], [3.144, 3.582, 13.553], [3.14, 10.647, 13.55], [-3.655, 8.182, 13.741], [2.838, 8.191, 13.763], [-0.453, 8.214, 13.896], [-0.457, 1.15, 13.894], [-1.424, 12.077, 14.404], [-1.428, 4.998, 14.408], [0.398, 2.315, 14.476], [0.403, 9.376, 14.483], [-1.455, 7.736, 14.96], [5.042, 7.743, 14.969], [2.506, 6.171, 15.388], [-4.018, 6.159, 15.362], [0.702, 4.687, 16.298], [0.692, 11.754, 16.326], [-3.788, 9.07, 15.996], [2.712, 9.09, 16.039], [1.607, 5.91, 16.617], [-4.877, 5.907, 16.626], [4.801, 5.938, 16.675], [-1.71, 5.933, 16.673], [-1.871, 10.554, 16.862], [-1.878, 3.495, 16.944], [0.607, 7.052, 16.881], [-5.883, 7.05, 16.891], [0.397, 2.361, 17.125], [0.396, 9.431, 17.131], [-2.854, 9.406, 17.17], [3.632, 9.403, 17.236], [2.564, 5.69, 17.788], [-3.904, 5.698, 17.774], [-1.949, 8.236, 17.59], [4.558, 8.232, 17.615], [-3.878, 9.787, 18.262], [2.603, 9.743, 18.334], [-4.253, 12.787, 19.922], [-0.949, 16.274, 20.403], [3.121, 17.157, 20.198], [-0.158, 13.649, 20.282], [3.983, 14.481, 20.37], [0.563, 11.091, 20.375], [-1.773, 18.922, 20.345], [-5.054, 15.35, 20.434], [-0.151, 20.655, 20.394], [-3.46, 17.18, 20.309], [0.603, 18.105, 20.486], [-2.564, 14.421, 20.549], [1.446, 15.401, 20.549], [-1.808, 11.918, 20.47], [2.265, 12.816, 20.205], [-0.908, 9.23, 20.484], [0.268, 19.416, 22.547], [-2.996, 15.905, 22.452], [1.092, 16.775, 22.553], [-2.137, 13.173, 22.595], [1.942, 14.042, 22.498], [-1.362, 10.563, 22.537], [-3.803, 18.533, 22.355], [-0.516, 22.022, 22.524], [-4.532, 14.04, 22.479], [-1.35, 17.637, 22.532], [2.663, 18.571, 22.183], [-0.534, 14.964, 22.519], [3.488, 15.887, 22.395], [0.245, 12.347, 22.544], [-2.136, 20.248, 22.551], [-5.428, 16.77, 22.498], [-3.936, 12.849, 24.613], [-0.689, 16.382, 24.613], [3.368, 17.266, 24.613], [0.122, 13.732, 24.613], [4.18, 14.616, 24.613], [0.934, 11.082, 24.613], [-1.501, 19.032, 24.613], [-4.747, 15.499, 24.613], [0.122, 20.799, 24.613], [-3.124, 17.266, 24.613], [0.934, 18.149, 24.613], [-2.312, 14.616, 24.613], [1.745, 15.499, 24.613], [-1.501, 11.966, 24.613], [2.557, 12.849, 24.613], [-0.689, 9.315, 24.613], [0.528, 19.474, 26.668], [-2.718, 15.94, 26.668], [1.34, 16.824, 26.668], [-1.907, 13.29, 26.668], [2.151, 14.174, 26.668], [-1.095, 10.64, 26.668], [-3.53, 18.591, 26.668], [-0.284, 22.124, 26.668], [-4.341, 14.174, 26.668], [-1.095, 17.707, 26.668], [2.963, 18.591, 26.668], [-0.284, 15.057, 26.668], [3.774, 15.941, 26.668], [0.528, 12.407, 26.668], [-1.907, 20.357, 26.668], [-5.153, 16.824, 26.668]]}, "run_times": ["search of a film's placings with PET-MAD (160 atoms): 179 s on 16 vCPUs (AMD EPYC).", "r²SCAN+rVV10 relaxation of a slab, 5 runs (64 to 160 atoms): 43 to 551 s each on 16 vCPUs (AMD EPYC, Intel Xeon).", "r²SCAN+rVV10 levels of a slab (160 atoms): 243 s on 16 vCPUs (Intel Xeon)."]}